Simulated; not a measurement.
{"formula": "VSi2", "space_group": "P6_422", "property": "sound speeds, the Debye temperature, and rough estimates of the thermal conductivity", "method": {"name": "Christoffel's equation for sound, starting from the crystal as relaxed in PBEsol", "program": "dft", "run_in": "PBEsol", "by_quantity": ["Debye temperature, longitudinal speed of sound, transverse speed of sound: PBEsol, from the elastic constants"], "in_general": "The elastic constants, from strained cells in the ground state's own method, give the speeds and the Debye temperature. Cahill's model gives the conductivity of a glass, and Slack's formula a rough one for the crystal, with no scattering calculated and the anharmonicity guessed from Poisson's ratio. In our test on 51 measured crystals, with r²SCAN's elastic constants, Slack's was typically off by a factor of 2.6, either way. The ground state's own program gives the stresses. Our own scripts fit the elastic constants to them, and apply the published formulas."}, "structure": {"cell": {"a": 4.523, "c": 6.319}, "sites": [["V", "3c", 0.5, 0, 0], ["Si", "6i", 0.1632, 0.3264, 0]], "relaxed_in": "PBEsol", "starting_structure": "a measured one from the Crystallography Open Database"}, "values": {"longitudinal_sound_speed_of_a_polycrystal_in_km/s": 9.11, "shear_sound_speed_of_a_polycrystal_in_km/s": 5.72, "Debye_mean_of_the_sound_speeds_in_km/s": 6.29, "highest_sound_speed_in_any_direction_in_km/s": 9.84, "lowest_sound_speed_in_any_direction_in_km/s": 5.41, "acoustic_impedance_of_a_polycrystal_in_MRayl": 43.4, "Debye_temperature_from_the_elastic_constants_in_K": 809, "least_lattice_thermal_conductivity_at_300_K_by_Cahill's_model_in_W/(m_K)": 1.49, "lattice_thermal_conductivity_at_300_K_by_Slack's_formula_in_W/(m_K)": null}, "notes_on_the_results": {"notes": ["Sound, from the elastic constants by the DFT code's PBEsol: in a polycrystal 9.11 km/s lengthwise and 5.72 in shear, from a bulk modulus of 188 GPa, a shear modulus of 156 GPa and a density of 4.77 g/cm³. Its acoustic impedance is 43.4 MRayl.", "The three waves' speeds in km/s are 9.08, 5.89 and 5.41 along a; 9.84, 5.41 and 5.41 along c. Over all directions they range from 5.41 to 9.84.", "Debye temperature: 809 K, from a mean speed of 6.29 km/s, which is over the single crystal's directions and weights the slowest waves most.", "Cahill's model gives 1.49 W/(m K) at 300 K for the conductivity that its lattice would have as a glass, which is roughly the least that it could have.", "In PBEsol it is a metal, whose electrons carry and scatter heat, so Slack's estimate is left out."]}, "run_times": {"this_calculation": ["PBEsol relaxation in a fixed cell for the elastic constants, 4 runs (9 atoms, 2,475 k-points): from 5 s (2 steps) to 72 s (4 steps) on 16 vCPUs, summing to 2.5 min."]}}